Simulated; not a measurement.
{"formula": "Ca3Ni2In5", "space_group": "P4/mbm", "property": "optical response and colour of a metal", "method": {"name": "r²SCAN", "program": "dft", "known_error": "In our tests on 21 metals, its reflectance near 633 nm missed the measured one by 4 percentage points in the median, but by 19 to 28 in copper, TiN and AuAl₂, and in an earlier test by 38 in VN."}, "notes": ["The spectrum is that of independent particles, without local fields or spin–orbit coupling. The free electrons' damping isn't calculated, but taken as 0.1 eV. The transitions between bands are smeared by 0.1 eV, and their lifetimes, which would smooth peaks and dips, are left out.", "A reflectance is a flat surface's at normal incidence, and the colour is that of its mirror reflection in daylight. They and ε are means over polarisations. The film is free-standing and has that mean ε, and the sunlight is AM1.5G. The sphere is far smaller than the wavelength, and a value for a range is a mean over photon energy.", "The lowest plasmon is taken as the first energy at which ε₁ rises through zero with an ε₂ under 2, or under 5 if that zero is sharp. The strongest peak of energy loss can lie far higher. Over 8 eV ε₁ often grazes zero, so the plasmon can be many eV wide, and another zero could have counted. Its energy hasn't been tested against measurement."], "structure": {"cell": {"a": 10.421, "c": 4.156}, "sites": [["Ca", "2a", 0, 0, 0], ["Ca", "4g", 0.1771, 0.6771, 0], ["Ni", "4g", 0.3826, 0.8826, 0], ["In", "2c", 0, 0.5, 0.5], ["In", "8j", 0.0682, 0.2215, 0.5]], "relaxed_in": "r²SCAN", "starting_structure": "a calculated one from the Alexandria database"}, "values": {"unscreened_plasma_energy_of_free_electrons_eV": 3.75, "least_unscreened_plasma_energy_over_polarisations_eV": 3.24, "polarisation_of_plasmon_and_onset": "along c", "lowest_plasmon_eV": 12.02, "interband_onset_eV": null, "reflectance_percent": {"450 nm": 58, "550 nm": 60, "633 nm": 60, "650 nm": 61}, "permittivity_at_633_nm": {"ε1": -6.5, "ε2": 19}, "interband_ε2": {"0.5 eV": 51, "0.75 eV": 57, "1 eV": 37, "1.25 eV": 34, "1.5 eV": 24, "2 eV": 18, "3 eV": 9.8, "5 eV": 5.1}, "plasmonic_quality_−ε1/ε2_at_633_nm": 0.34, "colour_CIELAB": {"L*": 82, "a*": 0, "b*": 2, "C*": 2}, "sunlight_absorbed_by_an_opaque_piece_percent": 37, "daylight_through_a_10_nm_film_percent": 26, "width_of_hyperbolic_range_eV": 0.0, "absorption_of_a_small_sphere_in_water_um2_per_um3": {"400 to 700 nm": 19, "700 to 1350 nm": 5.1}, "mean_interband_ε2_from_800_to_2500_nm": 41}, "ground_state": {"method": "r²SCAN", "program": "dft", "energy_above_hull_meV_per_atom": 28, "magnetic_order": "none"}, "notes_on_the_results": {"notes": ["The free electrons' plasma energy is 3.75 eV (3.2 across c and 4.6 along c). The plasmon is given for light polarised along c, where the crystal conducts best. With the transitions between bands, the lowest plasmon lies at 12.02 eV, where that polarisation's ε₁ rises through zero and ε₂, with the free electrons' part, is 0.32.", "For light polarised along c, the ε₂ of the transitions between bands is already over 1 at 0.3 eV, the lowest energy that is looked at, so no onset is given. A clear window, in which it stays under 1 just above the plasmon, is looked for only where the plasmon lies under 5 eV.", "At 633 nm, depending on the polarisation, it reflects 58% across c and 64% along c, a contrast of 6 points.", "The absorption of a small sphere of it in water has no strong, clear peak between 0.5 and 5 eV, but rises to 104 μm² per μm³ by 5 eV. The sphere's plasmon needs ε₁ near −3.5 and a small ε₂.", "From 0.58 eV to 0.64 eV, ε₁ is negative for one polarisation and positive for another. But to count as hyperbolic it has to be larger in size than ε₂ in both, and no such range is 0.05 eV wide. Within that stretch it comes nearest at 0.60 eV, where ε is 1.6 + 71i across c and −28 + 39i along c."]}, "run_times": {"this_property": ["r²SCAN single point with independent-particle optics (20 atoms, 126 k-points, 63-point k-mesh for the optics, 311 bands, k·p interpolation between the k-points): 5.7 min on 4 vCPUs (Intel Xeon)."]}}